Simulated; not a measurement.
{"formula": "Al7BN8", "space_group": "Cm", "property": "point defect", "of": {"defect": "P on Al's site", "site": ["Al", "4b", 0.2637, 0.2519, 0.5113]}, "method": {"name": "HSE06 supercell at one k-point, with the atoms relaxed from where r²SCAN left them after a search in PBEsol, and corrected for its size, with r²SCAN's changes of energy in a larger supercell of 240 atoms", "program": "VASP 6.6.1, with our DFT code for the band gap and the permittivities, and pydefect 0.10.1 for the correction", "known_error": "This sort of defect wasn't checked systematically, but donors' levels deeper than 0.1 eV were 0.3 eV from measured ones on average, and anion vacancies' 0.5 eV; those tests had no larger supercell and no relaxation in the hybrid. This method failed a later check on impurities of many sorts, though it would have passed without the cases in Ge. It missed 11 of 52 measured levels, and we allowed at most a fifth. With each missed one put at a band edge, it was off by 17% of the gap on average, and a guess of mid-gap by 24%. That leaves out 54 more, which it hadn't settled or hadn't been run for. Of the 33 in hosts other than Ge it missed 2, and was off by 9%, against that guess's 24%."}, "notes": ["Only the nearest neighbours are listed, so longer bonds may be left out. An element's sites are numbered in the order in which the structure lists them.", "The remaining notes are on the crystal's structure and ground state.", "The gap in r²SCAN is typically 20 to 30% too narrow, by our tests."], "caution": "Some of these results are doubtful; see the notes after them.", "values": {"host_band_gap_eV": 5.06, "stable_charges": null, "transition_levels": [{"charges": "+2/0", "above_valence_band_eV": null, "below_conduction_band_eV": null}, {"charges": "0/-2", "above_valence_band_eV": null, "below_conduction_band_eV": null}]}, "structure": {"cell": {"a": 9.765, "b": 6.091, "c": 7.182, "beta": 132.7}, "sites": [["Al", "2a", 0, 0, 0], ["Al", "2a", 0.0951, 0, 0.6771], ["Al", "2a", 0.5158, 0, 0.004], ["Al", "4b", 0.2637, 0.2519, 0.5113], ["Al", "4b", 0.3422, 0.2446, 0.1726], ["B", "2a", 0.5887, 0, 0.6741], ["N", "2a", 0.3235, 0, 0.0039], ["N", "2a", 0.4203, 0, 0.6709], ["N", "2a", 0.7938, 0, 0.9766], ["N", "2a", 0.9055, 0, 0.6749], ["N", "4b", 0.0727, 0.2707, 0.5221], ["N", "4b", 0.1504, 0.2458, 0.1743]], "relaxed_in": "r²SCAN", "starting_structure": "an ordered model of a disordered alloy, made by putting other elements into a structure from the Materials Project or the Crystallography Open Database and relaxing it with the learned potential PET-OMat"}, "ground_state": {"method": "r²SCAN", "program": "our DFT code", "energy_above_hull_meV_per_atom": 136, "magnetic_order": "none"}, "notes_on_the_results": {"notes": ["Charges from +2 to −2 were calculated, in a supercell of 96 atoms whose images lie 9.8 Å apart. There, at one mean-value k-point, away from Γ, VASP relaxed 80 defect structures with PBEsol, and then, with r²SCAN, the best at each charge that the defect held. A relaxation stops, often at its first step in the second functional, once it is predicted to gain under 4 meV more in the first or 8 meV in the second, and that gain is counted. One that runs out of steps may have up to 50 meV left. The size correction (after Kumagai and Oba) uses a static permittivity of 8.9 to 9.6 by axis. Each of three sites of Al had its own search through the charges. The numbers here are for the site Al4, on which the defect costs least in PBEsol at a charge of +2. Of the five sites that Al has, only three were calculated.", "VASP then relaxed the perfect cell and five of the defect's structures in HSE06, on the same lattice. The perfect cell's atoms moved by up to 0.01 Å, which gained 0.01 eV, and the defect's structures were given the same moves beforehand. The valence-band top is the perfect cell's highest level, moved by r²SCAN's step from its k-point to the true top. The gap of 5.06 eV is HSE06's by our DFT code on r²SCAN's structure, less the 0.03 eV by which relaxing narrowed it at the cell's k-point.", "With r²SCAN, VASP also relaxed the states that are stable or nearly so in a larger supercell, of 240 atoms whose images lie 14.4 Å apart, and corrected them likewise. That changed their energies by +0.01 eV at +2, 0.00 eV at 0, −0.03 eV at −1 and −0.28 eV at −2. HSE06 wasn't run in that cell, and its energies at those charges are given the same changes. A still larger cell might move a level by up to as much again, either way.", "As the Fermi level rises through the gap, the defect's charge seems to go from +2 to 0, then −2. (+2/0) isn't settled: at a charge of +1, the search for a trapped electron found only one that has at most a quarter of its orbital on any one atom, and whose depth this method can't give. Such a carrier can still be a small polaron that one atom shares with its neighbours. By r²SCAN or r²SCAN+rVV10, with the self-interaction taken out, most that we examined had over two thirds of their orbital on seven atoms. Whatever that state's energy, the charges +2 and 0 cross 4.11 eV above the valence-band top and 0.95 eV below the conduction-band bottom. The charge of 0 may not be stable at all, since the state at a charge of +1 may lie lower. (0/−2) isn't settled, and came out 4.31 eV above the valence-band top and 0.75 eV below the conduction-band bottom. It takes more than one electron at once (negative U), and there the charge −1 lies 0.33 eV higher.", "Counting from the valence-band top, the study from r²SCAN's energies, in HSE06's gap of 5.09 eV on r²SCAN's structure, has (+2/0) unsettled at 4.20 eV; (0/−2) at 4.38 eV.", "At a charge of +2, it has 4 N at 1.61 to 1.69 Å, where Al had 4 N at 1.84 to 1.92 Å. At a charge of 0, it has 4 N at 1.75 to 1.97 Å, where Al had 4 N at 1.84 to 1.92 Å, and lies 0.3 Å off the site. At a charge of −2, it has 2 N at 1.79 Å, where Al had 4 N at 1.84 to 1.92 Å (of which 2 N are now 2.53 to 2.58 Å away), and lies 0.6 Å off the site.", "The defect's own relaxation in HSE06 gained 0.01 eV at +2, 0.02 eV at 0, 0.02 eV at −1 and 0.03 eV at −2.", "The following capture's numbers are only for information, and aren't settled, since one of its two states isn't counted as stable. At a charge of −2 the defect can capture a hole from the valence-band top, which frees 3.97 eV. The atoms then move, by 5.1 amu^½ Å in mass-weighted distance, and give 0.68 eV to phonons, so the emission peaks at 3.29 eV. Of that relaxation, 0.26 eV is the correction for the cell's size, mostly for the ions' polarisation beyond it. The motion and its forces are only those within the cell. By the forces that set off that motion, the phonons' mean energy is 100 meV, and so the Huang–Rhys factor is 6.8. That makes the band 0.62 eV wide at half its height in the cold, and 0.63 eV at 300 K. The two states' parabolas cross 4.0 eV up, which is the classical barrier to capture without light. Any error in HSE06's gap passes into these energies. This capture is at the level (−1/−2), 3.97 eV above the valence-band top and 1.08 eV below the conduction-band bottom. That isn't among the levels above, since the state at a charge of −1 misses being stable by 0.33 eV where it comes nearest. In that state, with one unpaired electron and 47% of the atoms' spin on one P and one N, it has 4 N at 1.83 to 2.04 Å, where Al had 4 N at 1.84 to 1.92 Å, and lies 0.4 Å off the site.", "The levels on the other sites are only for information, and are from r²SCAN's energies in the first supercell, counted from HSE06's valence-band top. On Al5 it costs 0.06 eV more in mid-gap, and has (+2/0) unsettled at 4.11 eV; (0/−2) at 4.42 eV; (−2/−3) at 4.90 eV. On Al3 it costs 0.47 eV more in mid-gap, and has (+2/0) unsettled at 4.03 eV. So a lower state on another site may have been missed.", "These further numbers aren't settled. A state at a charge of +1 isn't counted, since a carrier is held only weakly or loosely, and a distortion that wasn't calculated might trap it. If it is counted, then by HSE06's own states, at +2, +1, 0, −1 and −2, the metastable (+2/+1) lies 0.92 eV below the conduction-band bottom, and the uncounted state at a charge of +1 misses being stable by 0.03 eV.", "HSE06 often makes so wide a gap too narrow, by a few tenths of an eV or, in the widest, by over 2 eV, so levels may lie further from one edge or both than is given, and one just inside the true gap may be missed.", "This defect has settled charges or levels only in r²SCAN, so no other functional confirms them.", "Across a series of dopants on Al's site in this crystal, r²SCAN, HSE06 and DD-RSH-CAM agree on the trend of the levels that all three give as values. Among 6 dopants, 19 pairs of those levels have the same charges and lie at least 5% of the gap apart in some functional, and all three put 19 of these pairs in the same order. That leaves out any level that one of them doesn't settle, on which they may agree less. On whether a dopant can turn positive, negative, both or neither anywhere in the gap, they agree for 6 of the 6 whose stable charges all three give."]}, "run_times": {"this_property": ["Our DFT code, r²SCAN single point (16 atoms, 4×4×4 k-mesh): 10 s on 4 vCPUs (AMD EPYC).", "Our DFT code, HSE06 single point (16 atoms, 32 k-points): 18 s on 16 vCPUs (AMD EPYC).", "Our DFT code, r²SCAN single point with band energies (16 atoms, 108 k-points, bands at 4 k-points): 11 s on 4 vCPUs (AMD EPYC).", "Our DFT code, r²SCAN DFPT Γ-point phonons, permittivity and Born charges with their ground state (16 atoms, 4×4×4 k-mesh, further k-points of its own for the field's response): 24 s on 16 vCPUs (AMD EPYC).", "pydefect, finite-size charge corrections, 100 runs: 1 to 4 s each on 4 vCPUs, summing to 3.9 min.", "Its runs, timed or not, include those on the perfect crystal, and the semilocal search for the defect's structures."]}}